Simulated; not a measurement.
{"material": "Mo₃Ga on diamond(001)", "family": "contacts to diamond", "design": {"semiconductor": "diamond", "face": "(001)", "contact": "Mo3Ga", "termination": null}, "name": "Mo₃Ga on diamond(001)", "semiconductor": "diamond", "semiconductor_face": "(001)", "contact": "Mo3Ga", "contact_structure": "relaxed from COD 4003990", "contact_space_group": "Pm-3n", "spin": "none, so any magnetic order is left out", "terminating_element": null, "segregated_element": null, "method": "Periodic cells of alternating semiconductor and contact, each with two interfaces and its own orientation of the contact, which takes the strain. The learned potential PET-MAD chose each cell's endings and arrangement. Our DFT code then relaxed all but the semiconductor's middle in r²SCAN (PAW, 480 eV). A barrier joins r²SCAN's Fermi level to the bulk's HSE06 band edges through the electrostatic potential in that middle, with spin–orbit coupling in the valence edge. It and the interface energy are means of the cell's two interfaces. The interface energy is against the bulk semiconductor and the strained contact, whose strain energy is the learned potential's, at the chemical potentials given, which are in the middle of any range that is left free, and against the pure element for any added atoms. That with no reservoir has each cell at the potentials that favour it least, of those that the two crystals allow. A relaxation has settled once its forces are under 0.12 eV/Å and the next step promises under 0.03 eV, or once they are under 0.35 eV/Å and two steps have gained under 0.03 eV.", "check_against_measurements": {"summary": "This method failed its comparison with measurements on such contacts. Against published hole barriers of 38 contacts on bare or terminated diamond, it was 0.62 eV off (root mean square), and 0.31 eV too high on average. The difference between two contacts or terminations was 0.66 eV off, which ties with the 0.67 eV of predicting none. Compounds and interface energies are unchecked. That comparison came before terminated faces were made to keep their order, and a rerun of most of those cases was no better. The calculated gap is 5.30 eV, against a measured 5.47 (as quoted by Baumann and Nemanich, Journal of Applied Physics 83, 2072, 1998). So these values are this method's, and aren't known to be a real contact's.", "properties": {}}, "notes": ["with one cell, the barrier is that of the arrangement found, and another search could give a different one", "every interface is clean and at 0 K; the search lets the outer 3 to 4 Å of each crystal mix, which for a reactive metal can take up most or all of the contact, as that may be only 11 Å thick", "the search is short and can miss the lowest arrangement, and the barriers have no image lowering or band bending", "the k-mesh is shifted to leave out the zone's centre, so states at a band's very edge aren't sampled; a negative barrier means that the Fermi level lies in the band, and its size is rough", "VASP supplied the band edges' small steps from the k-mesh to the true extrema, and the spin–orbit shift"], "electron_barrier_eV": 3.4, "hole_barrier_eV": 1.89, "hse06_band_gap_eV": 5.3, "interface_energy_J_per_m2": 4.3, "interface_energy_with_no_reservoir_J_per_m2": 4.34, "values_are": "means over the cells", "cells_without_a_result": 0, "barrier_standard_error_eV": 0.14, "barrier_standard_error_is": "from the 0.14 eV by which such a contact's cells usually scatter", "chemical_potentials_against_the_elements_eV": {"C": 0.0, "Mo": -0.13, "Ga": -0.38}, "cells": [{"contact_face": "(100)", "contact_strains_percent": [2.0, 2.0], "area_angstrom2": 25.4, "formula": "C88Ga5Mo16", "electron_barrier_eV": 3.4, "hole_barrier_eV": 1.89, "interface_energy_J_per_m2": 4.3, "k_mesh": [6, 6, 1], "largest_force_eV_per_angstrom": 0.287, "relaxation_settled": true, "thickest_mixed_layer_angstrom": 0.0, "contact_atoms": 21, "contact_atoms_over_3.6_angstrom_from_the_semiconductors": 13, "structure_from_the_learned_potential": {"lattice_angstrom": [[5.035, 0.0, 0.0], [0.0, 5.035, 0.0], [-2.521, -1.262, 32.988]], "species": ["Mo", "Ga", "Mo", "Mo", "Mo", "C", "C", "C", "C", "C", "C", "C", "C", "C", "C", "C", "C", "C", "C", "C", "C", "C", "C", "C", "C", "C", "C", "C", "C", "C", "C", "C", "C", "C", "C", "C", "C", "C", "C", "C", "C", "C", "C", "C", "C", "C", "C", "C", "C", "C", "C", "C", "C", "C", "C", "C", "C", "C", "C", "C", "C", "C", "C", "C", "C", "C", "C", "C", "C", "C", "C", "C", "C", "C", "C", "C", "C", "C", "C", "C", "C", "C", "C", "C", "C", "C", "C", "C", "C", "C", "C", "C", "C", "Mo", "Mo", "Mo", "Ga", "Mo", "Mo", "Mo", "Ga", "Mo", "Mo", "Mo", "Ga", "Mo", "Mo", "Mo", "Ga"], "cartesian_positions_angstrom": [[2.526, 2.51, -12.357], [2.524, 5.03, -11.234], [5.042, 1.276, -11.009], [5.041, 3.739, -11.011], [2.526, 2.511, -9.956], [0.839, 1.255, -8.849], [4.202, 1.258, -8.848], [4.198, 3.758, -8.852], [0.834, 3.753, -8.853], [1.168, -0.016, -8.055], [3.865, -0.011, -8.059], [1.163, 2.507, -7.999], [3.878, 2.508, -7.998], [2.516, -0.007, -7.224], [2.52, 2.517, -7.168], [5.034, -0.003, -7.048], [0.004, 2.511, -7.011], [2.513, 3.777, -6.274], [2.519, 1.251, -6.28], [5.038, 3.778, -6.182], [5.033, 1.247, -6.175], [3.764, 3.781, -5.341], [3.762, 1.254, -5.336], [1.275, 1.255, -5.34], [1.267, 3.782, -5.332], [1.272, 2.515, -4.449], [3.763, 2.52, -4.452], [3.765, -0.003, -4.447], [1.271, 0.004, -4.446], [2.518, 2.518, -3.561], [2.518, 0.0, -3.561], [0.0, 2.518, -3.561], [0.0, 0.0, -3.561], [2.518, 3.777, -2.67], [2.518, 1.259, -2.67], [0.0, 3.777, -2.67], [0.0, 1.259, -2.67], [3.777, 1.259, -1.78], [3.777, 3.777, -1.78], [1.259, 1.259, -1.78], [1.259, 3.777, -1.78], [3.777, 2.518, -0.89], [3.777, 5.036, -0.89], [1.259, 2.518, -0.89], [1.259, 5.036, -0.89], [0.0, 0.0, 0.0], [0.0, 2.518, 0.0], [2.518, 0.0, 0.0], [2.518, 2.518, 0.0], [0.0, 1.259, 0.89], [0.0, 3.777, 0.89], [2.518, 1.259, 0.89], [2.518, 3.777, 0.89], [1.259, 3.777, 1.78], [1.259, 1.259, 1.78], [3.777, 3.777, 1.78], [3.777, 1.259, 1.78], [1.259, 0.0, 2.67], [1.259, 2.518, 2.67], [3.777, 0.0, 2.67], [3.777, 2.518, 2.67], [2.518, 2.518, 3.561], [2.518, 0.0, 3.561], [5.036, 2.518, 3.561], [5.036, 0.0, 3.561], [-0.006, 3.776, 4.444], [0.002, 1.259, 4.446], [2.515, 3.777, 4.455], [2.516, 1.259, 4.458], [1.241, 3.781, 5.335], [3.786, 3.781, 5.341], [3.791, 1.263, 5.341], [1.245, 1.263, 5.344], [3.786, 5.036, 6.231], [1.24, 2.528, 6.228], [3.787, 2.525, 6.229], [1.241, 5.033, 6.228], [2.513, 5.029, 7.069], [2.514, 2.529, 7.068], [5.032, 5.037, 7.171], [-0.005, 2.526, 7.171], [2.517, 1.262, 7.898], [2.512, 3.779, 7.94], [5.035, 1.264, 8.064], [-0.004, 3.781, 8.118], [3.676, 1.258, 8.89], [1.358, 1.255, 8.892], [3.685, 3.775, 8.949], [1.34, 3.772, 8.951], [3.346, 0.011, 9.739], [3.35, 2.505, 9.742], [1.676, 0.005, 9.742], [1.678, 2.505, 9.742], [0.004, 1.256, 10.857], [2.52, 0.022, 11.899], [2.518, 2.484, 11.9], [5.038, 3.766, 12.128], [0.005, 1.246, 13.255], [3.776, 3.764, 14.503], [1.264, 3.764, 14.505], [2.524, 1.246, 14.421], [0.006, 1.244, 15.746], [2.52, 5.027, 16.94], [2.52, 2.5, 16.941], [0.003, 3.762, 16.943], [0.004, 1.244, 18.14], [3.776, 3.763, 19.38], [1.264, 3.763, 19.378], [2.523, 1.245, 19.463]]}, "structure_relaxed_in_r2scan": {"lattice_angstrom": [[5.035, 0.0, 0.0], [0.0, 5.035, 0.0], [-2.518, -1.254, 32.926]], "species": ["Mo", "Ga", "Mo", "Mo", "Mo", "C", "C", "C", "C", "C", "C", "C", "C", "C", "C", "C", "C", "C", "C", "C", "C", "C", "C", "C", "C", "C", "C", "C", "C", "C", "C", "C", "C", "C", "C", "C", "C", "C", "C", "C", "C", "C", "C", "C", "C", "C", "C", "C", "C", "C", "C", "C", "C", "C", "C", "C", "C", "C", "C", "C", "C", "C", "C", "C", "C", "C", "C", "C", "C", "C", "C", "C", "C", "C", "C", "C", "C", "C", "C", "C", "C", "C", "C", "C", "C", "C", "C", "C", "C", "C", "C", "C", "C", "Mo", "Mo", "Mo", "Ga", "Mo", "Mo", "Mo", "Ga", "Mo", "Mo", "Mo", "Ga", "Mo", "Mo", "Mo", "Ga"], "cartesian_positions_angstrom": [[2.517, 2.508, -12.326], [2.516, 5.026, -11.196], [5.034, 1.225, -11.031], [5.034, 3.793, -11.031], [2.516, 2.512, -9.979], [0.798, 1.256, -8.854], [4.228, 1.256, -8.856], [4.231, 3.761, -8.855], [0.797, 3.755, -8.854], [1.158, -0.013, -8.063], [3.872, -0.01, -8.061], [1.158, 2.506, -8.002], [3.878, 2.509, -8.005], [2.514, -0.008, -7.245], [2.518, 2.512, -7.186], [5.034, -0.005, -7.042], [-0.0, 2.513, -7.005], [2.516, 3.778, -6.287], [2.52, 1.244, -6.29], [5.037, 3.777, -6.177], [5.032, 1.248, -6.177], [3.762, 3.782, -5.34], [3.761, 1.254, -5.338], [1.273, 1.256, -5.342], [1.272, 3.783, -5.337], [1.272, 2.518, -4.452], [3.763, 2.517, -4.452], [3.762, 0.0, -4.447], [1.274, 0.002, -4.447], [2.518, 2.518, -3.561], [2.518, 0.0, -3.561], [0.0, 2.518, -3.561], [0.0, 0.0, -3.561], [2.518, 3.777, -2.67], [2.518, 1.259, -2.67], [0.0, 3.777, -2.67], [0.0, 1.259, -2.67], [3.777, 1.259, -1.78], [3.777, 3.777, -1.78], [1.259, 1.259, -1.78], [1.259, 3.777, -1.78], [3.777, 2.518, -0.89], [3.777, 5.036, -0.89], [1.259, 2.518, -0.89], [1.259, 5.036, -0.89], [0.0, 0.0, 0.0], [0.0, 2.518, 0.0], [2.518, 0.0, 0.0], [2.518, 2.518, 0.0], [0.0, 1.259, 0.89], [0.0, 3.777, 0.89], [2.518, 1.259, 0.89], [2.518, 3.777, 0.89], [1.259, 3.777, 1.78], [1.259, 1.259, 1.78], [3.777, 3.777, 1.78], [3.777, 1.259, 1.78], [1.259, 0.0, 2.67], [1.259, 2.518, 2.67], [3.777, 0.0, 2.67], [3.777, 2.518, 2.67], [2.518, 2.518, 3.561], [2.518, 0.0, 3.561], [5.036, 2.518, 3.561], [5.036, 0.0, 3.561], [-0.008, 3.777, 4.447], [0.004, 1.259, 4.45], [2.51, 3.777, 4.457], [2.51, 1.259, 4.46], [1.237, 3.776, 5.34], [3.783, 3.776, 5.34], [3.789, 1.259, 5.337], [1.243, 1.261, 5.352], [3.786, 5.034, 6.229], [1.239, 2.526, 6.238], [3.786, 2.519, 6.231], [1.239, 5.03, 6.235], [2.515, 5.027, 7.073], [2.515, 2.522, 7.075], [5.028, 5.023, 7.181], [-0.008, 2.521, 7.184], [2.516, 1.256, 7.902], [2.512, 3.775, 7.942], [5.039, 1.254, 8.079], [-0.006, 3.773, 8.133], [3.678, 1.255, 8.896], [1.36, 1.254, 8.904], [3.68, 3.771, 8.96], [1.343, 3.77, 8.959], [3.313, 0.005, 9.749], [3.313, 2.503, 9.75], [1.71, -0.002, 9.753], [1.71, 2.508, 9.754], [-0.003, 1.254, 10.876], [2.515, -0.03, 11.926], [2.515, 2.539, 11.927], [5.033, 3.772, 12.093], [-0.002, 1.254, 13.223], [3.768, 3.772, 14.479], [1.262, 3.772, 14.48], [2.516, 1.254, 14.438], [-0.002, 1.254, 15.724], [2.515, 5.03, 16.911], [2.515, 2.514, 16.911], [-0.003, 3.772, 16.912], [-0.002, 1.254, 18.099], [3.768, 3.772, 19.344], [1.262, 3.772, 19.343], [2.516, 1.254, 19.384]]}}], "run_times": ["structure search with the learned potential PET-MAD (109 atoms): 747 s on 16 vCPUs (AMD EPYC).", "r²SCAN relaxation in our DFT code (109 atoms): 180 s on 16 vCPUs (AMD EPYC).", "r²SCAN single point in our DFT code (109 atoms): 197 s on 16 vCPUs (AMD EPYC)."]}